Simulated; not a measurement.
{"material": "amorphous Ta₇₄Nb₆Te₂₀ oxide", "family": "optical oxide films and glasses", "design": {"base": "Ta", "second": "Nb", "second_percent": 6, "third": "Te", "third_percent": 20, "fourth": null, "fourth_percent": 0}, "nominal_atomic_percent": {"Nb": 1.76, "O": 70.59, "Ta": 21.76, "Te": 5.88}, "method": "One cell of this glass, which learned potentials quenched from the melt and DFT then relaxed. One cell's values scatter about the glass's. Springs kept the hot anions from pairing. So fast a quench leaves more disorder than a real glass has, and the composition may really crystallise or unmix. VASP then calculated the cells in r²SCAN+rVV10 at one k-point, without spin. A cell counts as relaxed if no force is over 0.15 eV/Å. A learned potential proposes how the ions follow a strain or a field, and directions in which it slides are pinned. That can leave one cell's modulus a fifth too high. The moduli are Voigt's averages, an upper bound. Neighbours are counted within 1.32 times the cation's usual distance to its three nearest anions, and their means are over the cations. The mean bond length averages each kind of bond's median. The formation energy is from the elements' crystals and molecules, whose runs had their own cutoff and k-meshes, with no correction. The electrons' responses are plain r²SCAN's. The spectrum is of independent electrons on a finer mesh, with the empty bands raised by HSE06's shift. Tauc's line is fitted where α is 30,000 to 200,000 per cm, and no gap is given where it ends well below the cells' lowest transitions. The index is at 633 nm, from ε∞ in a finite field, with that spectrum's dispersion.", "check_against_measurements": {"summary": "Against measurements on dense films and bulk glasses of oxides and oxynitrides, this method's mean error, and its root-mean-square error in a change, were: density 1% low and 5% (45 cases); Young's modulus 18% low and 21% (29 cases); index 1% high and 3% (34 cases); dielectric constant κ 3% low and 37% (76 cases); Tauc gap 13% low and 23% (31 cases, and 1 with no value). Over amorphous materials of all sorts, they were 1% high and 2% for 50 bond lengths, and 1% high and 13% for 53 coordination numbers. No formation energy or thermal conductivity was compared.", "properties": {"density": {"bar": "met", "least_change_taken_as_resolved": "12%"}, "Young's modulus": {"bar": "missed, with an error in a change of 21% (23% among films), against a bar of 11% and 64% for predicting no change", "least_change_taken_as_resolved": "26%"}, "refractive index": {"bar": "missed, with an error in a change of 4.1% among films, against a bar of 3.5% and 19% for predicting no change", "least_change_taken_as_resolved": "7%"}, "dielectric constant κ": {"bar": "missed, with an error in a change of 37% (45% among films), against a bar of 15% and 90% for predicting no change", "least_change_taken_as_resolved": "57%"}, "Tauc gap": {"bar": "missed, with an error in a change of 23%, against a bar of 9% and 39% for predicting no change", "least_change_taken_as_resolved": "26%"}, "mean bond length": {"bar": "missed, with an error in a change of 2.7% among films, against a bar of 2% and 22% for predicting no change", "least_change_taken_as_resolved": "4%"}, "mean coordination number": {"bar": "missed, with an error in a change of 13% (15% among films), against a bar of 10% and 69% for predicting no change", "least_change_taken_as_resolved": "17%"}}}, "atoms_in_the_cell": {"Nb": 2, "O": 72, "Ta": 22, "Te": 6}, "density_g_per_cm3": 7.104, "youngs_modulus_gpa": 93.998, "mean_coordination": 5.367, "mean_bond_length_angstrom": 1.96, "formation_energy_ev_per_atom": -2.696, "static_dielectric_constant": 24.45, "refractive_index": 2.17, "tauc_gap_ev": 4.305, "bulk_modulus_gpa": 54.204, "shear_modulus_gpa": 38.811, "electronic_dielectric_constant": 4.49, "hse06_gap_between_levels_at_gamma_ev": 4.287, "failures": [], "structure_from_the_learned_potential": {"cubic_cell_side_angstrom": 11.266, "positions_angstrom": {"Nb": [[11.097, 1.835, 8.975], [6.711, 5.325, 10.011]], "O": [[10.844, 4.312, 2.083], [2.131, 3.457, 6.308], [8.755, 9.349, 3.324], [8.386, 1.376, 10.063], [10.837, 1.52, 6.968], [8.556, 0.414, 5.531], [7.632, 8.985, 5.972], [1.749, 3.014, 1.31], [4.383, 3.314, 1.98], [4.413, 0.995, 8.23], [5.918, 1.081, 0.805], [3.605, 3.717, 8.767], [2.607, 7.332, 10.066], [6.592, 10.584, 10.15], [8.365, 4.731, 3.209], [3.584, 4.671, 11.211], [4.673, 3.114, 6.443], [2.417, 9.457, 5.917], [9.017, 3.289, 0.795], [6.086, 10.38, 4.028], [6.288, 1.864, 4.232], [0.046, 8.214, 11.125], [9.252, 7.098, 6.836], [6.659, 7.313, 3.338], [10.758, 7.75, 4.728], [3.67, 9.183, 8.359], [7.887, 6.541, 9.142], [9.287, 9.822, 10.883], [5.219, 10.546, 6.521], [9.247, 1.914, 3.575], [2.079, 9.727, 0.73], [10.21, 5.601, 11.112], [3.638, 1.641, 3.792], [6.952, 2.842, 2.194], [7.044, 9.577, 1.252], [7.581, 5.585, 0.49], [8.542, 0.591, 1.399], [10.327, 11.263, 9.03], [4.529, 7.943, 5.491], [1.46, 5.173, 9.494], [6.185, 8.792, 8.319], [11.1, 7.256, 8.879], [1.617, 1.84, 8.657], [9.401, 7.026, 2.254], [2.388, 4.218, 3.589], [4.489, 8.734, 0.352], [4.835, 5.487, 4.897], [6.609, 6.511, 6.651], [1.776, 7.044, 6.587], [7.117, 4.034, 5.546], [7.188, 11.264, 7.802], [4.012, 6.073, 2.376], [10.158, 3.463, 8.521], [11.156, 2.287, 10.799], [2.505, 1.0, 6.081], [1.516, 5.918, 0.996], [6.374, 4.482, 8.275], [6.596, 3.447, 10.651], [0.058, 10.913, 5.214], [8.922, 9.158, 8.564], [1.297, 9.83, 9.499], [4.471, 11.099, 2.164], [9.461, 3.194, 5.596], [5.164, 6.231, 10.09], [3.854, 8.615, 3.15], [11.224, 9.114, 7.309], [4.033, 6.209, 7.714], [4.171, 10.712, 10.227], [10.86, 10.256, 1.897], [1.961, 10.563, 3.255], [0.515, 2.091, 4.181], [11.045, 5.293, 6.556]], "Ta": [[7.55, 2.203, 0.34], [3.409, 7.853, 6.926], [5.208, 1.824, 2.593], [7.589, 7.717, 7.635], [3.274, 2.333, 7.516], [2.856, 4.646, 1.703], [10.24, 1.272, 5.214], [5.694, 4.734, 6.486], [5.47, 10.292, 0.574], [11.109, 7.337, 6.502], [4.897, 6.992, 3.748], [9.151, 5.234, 1.475], [8.327, 10.906, 9.277], [10.803, 9.071, 9.432], [8.925, 10.12, 1.484], [7.84, 3.072, 3.983], [2.92, 9.176, 10.373], [5.278, 10.549, 8.46], [3.361, 5.408, 9.509], [6.929, 10.644, 5.632], [2.219, 2.683, 4.625], [0.543, 6.383, 10.67]], "Te": [[8.683, 7.579, 3.959], [9.44, 4.462, 7.052], [1.114, 9.199, 2.258], [3.863, 10.357, 3.941], [1.277, 10.754, 6.698], [11.19, 2.551, 1.494]]}}, "structure_relaxed_by_dft": {"cubic_cell_side_angstrom": 11.245, "positions_angstrom": {"Nb": [[11.058, 1.861, 8.95], [6.706, 5.356, 10.004]], "O": [[10.827, 4.282, 2.116], [2.047, 3.446, 6.333], [8.735, 9.353, 3.333], [8.356, 1.376, 10.071], [10.845, 1.576, 6.96], [8.573, 0.427, 5.52], [7.585, 9.041, 5.959], [1.732, 3.01, 1.289], [4.364, 3.253, 1.973], [4.391, 1.008, 8.216], [5.916, 1.046, 0.801], [3.647, 3.738, 8.738], [2.599, 7.339, 9.992], [6.581, 10.525, 10.099], [8.332, 4.711, 3.222], [3.603, 4.639, 11.178], [4.58, 3.121, 6.363], [2.394, 9.438, 5.925], [8.999, 3.284, 0.822], [6.034, 10.233, 3.966], [6.351, 1.674, 4.231], [0.045, 8.194, 11.142], [9.247, 7.127, 6.803], [6.701, 7.298, 3.335], [10.792, 7.739, 4.722], [3.633, 9.221, 8.336], [7.842, 6.582, 9.113], [9.302, 9.829, 10.852], [5.207, 10.592, 6.466], [9.263, 1.93, 3.564], [2.081, 9.705, 0.741], [10.212, 5.569, 11.12], [3.657, 1.596, 3.815], [6.901, 2.829, 2.227], [7.049, 9.519, 1.221], [7.595, 5.585, 0.495], [8.518, 0.593, 1.42], [10.296, 0.021, 8.985], [4.525, 7.958, 5.449], [1.478, 5.161, 9.478], [6.099, 8.77, 8.223], [11.061, 7.233, 8.889], [1.617, 1.86, 8.672], [9.393, 7.025, 2.274], [2.424, 4.19, 3.591], [4.47, 8.704, 0.333], [4.825, 5.5, 4.888], [6.646, 6.468, 6.592], [1.807, 7.014, 6.606], [7.036, 3.947, 5.554], [7.164, 0.037, 7.774], [4.055, 6.029, 2.348], [10.077, 3.488, 8.528], [11.103, 2.311, 10.774], [2.5, 0.994, 6.087], [1.547, 5.907, 0.998], [6.355, 4.494, 8.27], [6.583, 3.458, 10.634], [0.07, 10.895, 5.239], [8.879, 9.148, 8.544], [1.268, 9.84, 9.519], [4.446, 11.049, 2.156], [9.436, 3.21, 5.587], [5.158, 6.268, 10.084], [3.819, 8.555, 3.109], [11.216, 9.094, 7.327], [4.079, 6.202, 7.675], [4.172, 10.714, 10.215], [10.85, 10.241, 1.899], [1.941, 10.483, 3.244], [0.551, 2.076, 4.156], [11.009, 5.276, 6.563]], "Ta": [[7.522, 2.216, 0.357], [3.429, 7.863, 6.911], [5.196, 1.756, 2.6], [7.566, 7.737, 7.566], [3.229, 2.35, 7.533], [2.881, 4.608, 1.701], [10.244, 1.288, 5.203], [5.636, 4.728, 6.499], [5.469, 10.257, 0.564], [11.118, 7.312, 6.497], [4.92, 6.976, 3.715], [9.147, 5.215, 1.506], [8.313, 10.904, 9.233], [10.769, 9.057, 9.434], [8.911, 10.098, 1.482], [7.821, 3.041, 4.003], [2.917, 9.185, 10.342], [5.272, 10.555, 8.43], [3.379, 5.427, 9.498], [6.876, 10.699, 5.534], [2.245, 2.663, 4.654], [0.553, 6.366, 10.661]], "Te": [[8.678, 7.588, 3.967], [9.4, 4.467, 7.042], [1.09, 9.144, 2.228], [3.829, 10.275, 3.928], [1.272, 10.73, 6.71], [11.172, 2.532, 1.492]]}}, "run_times": ["melt and quench on the learned potential PET-MAD-S 1.6 (with VASP's single points, to correct its pressure), 6 runs (102 atoms): 5,179 to 10,619 s each on 4 vCPUs (AMD EPYC, Intel Xeon).", "r²SCAN+rVV10 relaxation in VASP, 6 runs (102 atoms): 690 to 2,232 s each on 16 vCPUs (AMD EPYC, Intel Xeon).", "r²SCAN response to a field in VASP, 4 runs (102 atoms): 3,250 to 4,739 s each on 16 vCPUs (AMD EPYC).", "r²SCAN+rVV10 force constants in VASP, 4 runs (102 atoms): 599 to 800 s each on 16 vCPUs (AMD EPYC, Intel Xeon).", "r²SCAN+rVV10 elastic constants in VASP, 6 runs (102 atoms): 840 to 1,934 s each on 16 vCPUs (AMD EPYC, Intel Xeon).", "HSE06 levels in VASP, 4 runs (102 atoms): 297 to 362 s each on 16 vCPUs (AMD EPYC, Intel Xeon).", "r²SCAN optical spectrum in VASP, 4 runs (102 atoms): 599 to 1,015 s each on 16 vCPUs (AMD EPYC, Intel Xeon).", "r²SCAN response to a field in VASP (again, by damped steps, as the Born charges had missed their sum rule) (102 atoms): 4,655 s on 16 vCPUs (AMD EPYC)."]}